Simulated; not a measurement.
{"material": "amorphous SiO₂/largely crystalline HfO₂ with an oxide layer of 50% Ba and 50% Ca", "family": "dipole layers between amorphous silica and largely crystalline hafnia", "design": {"dopant": "Ca", "codopant": "Ba", "share": 50}, "added_cations_1e14_per_cm2": {"Ba": 3.63, "Ca": 3.63}, "method": "Learned potentials made this structure. NEP89 quenched the two films, and PET-MAD relaxed them, and then, with every mass set to 25 u, melted the middle of the stack at 5000 K, held it at 3200 K for 4.5 ps, cooled it to 1400 K in 9 ps and then to 100 K, and relaxed it. r²SCAN at 500 eV (PAW, Γ point, dipole correction) then relaxed it for up to 12 steps, towards 0.12 eV/Å. Atoms tagged 0 stayed where the potentials put them, and those tagged 2 moved as one body. The undoped stacks' and crystalline oxides' values were calculated beforehand in the DFT code, with the same PAW files. A threshold shift is the vacuum step of a blank, which is the same stack with a layer of HfO₂, less this stack's.", "check_against_measurements": "This method missed its check: for six elements, differences between mean shifts were 0.32 V off, where 0.25 was allowed and predicting no change gives 0.44. That supports a large change's direction, and not its size. The other quantities are unchecked. No measured shift was compared for Ba. No measured shift was compared for Ca.", "limits": "There is no silicon channel, gate metal or fixed charge, and the layer was put at the interface by hand. The potentials have no explicit long-range electrostatics. PET-MAD's energies favour large dipoles more than r²SCAN's do, so it probably exaggerates differences between layers. The slab's free faces can set its gap. The melt's height is fixed by an assumed volume for each oxide, which the added thickness mostly repeats.", "note": "This is one small glass. Its step scatters from glass to glass by 0.6 to 1.2 V, depending on the layer, so only the mean of many is a prediction. A state's shares are as the DFT code divides it among the atoms, and another division would give other shares.", "zero_of_the_shifts": "The blank only adds HfO₂ to HfO₂, which should shift nothing, yet its vacuum step lies 0.26 ± 0.05 V from that of the stack with no layer, for an unknown cause. So the zero of these shifts is unsure by about that much, and those from the blank were mostly more negative than the measured ones.", "threshold_shift_of_all_cells_V": {"mean": -1.093, "standard_error": 0.077, "cells": 128, "mean_from_the_stack_with_no_layer": -0.828}, "r2SCAN": {"vacuum_step_hafnia_less_silica_eV": -0.051, "slab_gap_eV": 3.834, "highest_filled_state_shares": {"O": 0.94, "Si": 0.0, "Hf": 0.05, "Ca": 0.01, "Ba": 0.0}, "lowest_empty_state_shares": {"O": 0.68, "Si": 0.14, "Hf": 0.01, "Ca": 0.03, "Ba": 0.13}, "threshold_shift_V": -1.873, "largest_force_left_eV_per_angstrom": 0.085, "dopants": {"Ba": {"effective_coordination_number": 5.03, "oxygen_bond_angstrom": 2.673, "share_of_its_oxygens_on_Si": 0.44, "share_of_its_oxygens_on_Hf": 0.61}, "Ca": {"effective_coordination_number": 5.08, "oxygen_bond_angstrom": 2.315, "share_of_its_oxygens_on_Si": 0.2, "share_of_its_oxygens_on_Hf": 0.8}}, "Si_O_Si_bridges": 45, "oxygens_on_one_Si": 6, "O_O_bonds": 0}, "structure_from_the_learned_potentials": {"cell_angstrom": [10.5, 10.5, 29.0], "elements": "O O O O O Si O Si O O O O Si O Si O Si O Si O O O O Si O Si Si Si O Si O O O Si O Si Si O Si Si O O Si O O Si O Si O O O O O O O Si Si O O O O Si O O O O O O Si O O Si O O O O Hf O Hf Hf Hf Hf O O O O O O O Hf O O O O O O Hf O Hf Hf O O O O O O Hf O O O O Hf O Hf O O O Hf O Hf O O O O Hf O O O O O Hf Hf Hf O O Hf Hf O O Hf O Hf Hf Hf Ca O O O O Ba Ca Ba O O Ca Ca Ba O Ba O", "tags": "1110100010101001100111111110100100011111110100100011001110100000010000101121112222212122212111212212111121221121212122222211221222121111121121121111111111111111", "positions_angstrom": [[3.799, 1.952, 9.854], [2.211, 7.854, 9.861], [5.984, 6.291, 11.849], [7.817, 4.798, 7.893], [10.492, 4.223, 12.003], [1.522, 1.25, 6.143], [5.402, 3.393, 7.637], [4.64, 0.647, 6.274], [7.996, 1.871, 13.878], [2.52, 8.545, 5.323], [4.135, 4.469, 9.735], [1.077, 5.396, 6.623], [4.461, 0.584, 9.358], [9.558, 6.74, 7.855], [8.636, 4.002, 6.737], [9.696, 0.947, 9.382], [3.608, 8.631, 13.148], [3.071, 0.876, 6.029], [10.462, 2.067, 8.496], [4.624, 9.033, 11.947], [2.114, 8.655, 12.481], [7.505, 6.629, 9.669], [4.936, 3.012, 11.985], [9.998, 5.662, 11.371], [0.562, 1.532, 11.658], [1.308, 8.235, 11.154], [6.038, 9.709, 11.613], [1.106, 8.886, 6.04], [6.546, 7.55, 14.09], [4.436, 5.568, 5.642], [0.708, 10.421, 5.58], [0.646, 3.061, 9.609], [4.964, 9.688, 5.64], [10.241, 6.297, 6.435], [1.336, 2.779, 5.537], [8.171, 0.407, 13.224], [5.51, 6.498, 13.475], [9.056, 9.971, 14.149], [3.896, 3.244, 10.826], [10.094, 0.432, 10.888], [3.956, 7.074, 13.532], [9.645, 5.188, 9.877], [2.011, 4.146, 6.169], [0.258, 9.452, 10.845], [1.316, 8.785, 7.667], [4.153, 4.334, 8.121], [2.426, 3.444, 11.551], [5.995, 3.208, 6.112], [0.04, 7.7, 5.657], [4.352, 5.691, 7.262], [0.57, 6.83, 11.562], [6.572, 0.006, 12.933], [7.597, 3.036, 6.006], [9.241, 5.176, 5.768], [3.175, 10.099, 9.335], [0.909, 3.06, 11.193], [7.293, 7.01, 11.233], [9.753, 3.099, 7.478], [8.708, 0.507, 11.685], [5.626, 4.54, 5.247], [3.855, 8.33, 7.562], [4.02, 8.399, 5.932], [4.667, 7.1, 5.196], [5.421, 1.825, 5.508], [1.115, 1.322, 7.688], [5.702, 0.142, 10.323], [2.792, 3.655, 7.523], [5.012, 0.698, 7.858], [2.661, 8.774, 8.584], [3.067, 4.83, 5.128], [5.671, 5.051, 14.152], [8.626, 5.834, 8.823], [2.027, 1.383, 15.857], [5.046, 10.242, 17.83], [2.24, 2.047, 23.871], [3.93, 6.215, 18.437], [3.966, 9.764, 19.634], [5.685, 7.483, 16.776], [7.49, 8.444, 23.444], [2.238, 5.858, 22.349], [0.489, 8.446, 23.447], [0.49, 3.194, 23.446], [7.49, 6.971, 22.056], [9.283, 0.125, 20.166], [0.489, 9.696, 21.862], [2.588, 9.863, 18.03], [0.49, 1.723, 22.057], [5.74, 7.3, 23.87], [0.49, 4.446, 21.864], [5.805, 6.907, 18.664], [9.237, 9.738, 23.818], [5.531, 8.452, 19.896], [2.021, 5.323, 20.119], [2.48, 8.297, 19.944], [9.238, 2.047, 23.87], [5.948, 3.004, 19.544], [3.99, 8.444, 23.448], [7.488, 1.722, 22.056], [5.772, 1.626, 18.076], [5.738, 5.858, 22.348], [7.92, 3.06, 17.827], [9.16, 3.0, 20.041], [5.918, 5.567, 20.245], [7.764, 8.18, 18.688], [2.239, 7.298, 23.873], [1.976, 7.257, 16.657], [5.738, 0.609, 22.346], [9.239, 7.298, 23.872], [5.668, 0.487, 20.214], [0.143, 7.927, 18.976], [3.987, 4.444, 21.865], [0.812, 9.642, 19.695], [7.489, 9.695, 21.86], [2.001, 6.814, 18.588], [3.987, 9.694, 21.863], [8.565, 4.389, 15.047], [2.237, 9.739, 23.821], [2.238, 0.609, 22.347], [0.489, 6.972, 22.057], [9.239, 0.61, 22.345], [5.739, 2.048, 23.871], [5.738, 4.49, 23.823], [7.594, 0.502, 18.249], [9.208, 5.62, 20.141], [7.489, 3.194, 23.447], [3.989, 1.722, 22.058], [0.332, 5.45, 18.042], [3.989, 6.971, 22.06], [7.487, 4.445, 21.863], [2.236, 4.489, 23.823], [7.471, 4.216, 19.677], [9.239, 5.859, 22.348], [7.277, 9.741, 19.795], [8.596, 6.257, 11.995], [3.832, 2.349, 18.097], [8.02, 2.697, 15.798], [2.142, 1.353, 17.783], [9.238, 4.488, 23.82], [2.304, 0.537, 20.218], [9.339, 1.607, 18.513], [5.74, 9.74, 23.82], [0.291, 4.284, 19.753], [9.16, 6.783, 18.244], [3.989, 3.194, 23.448], [4.038, 4.184, 19.638], [7.189, 8.609, 11.267], [6.1, 1.978, 16.089], [0.259, 0.178, 18.03], [3.674, 9.637, 14.38], [7.192, 9.321, 15.988], [0.283, 10.468, 15.588], [4.134, 1.808, 14.378], [0.79, 2.699, 18.586], [9.09, 7.152, 16.325], [3.748, 8.603, 16.402], [7.131, 5.993, 15.724], [0.449, 5.725, 15.343], [7.389, 5.612, 18.105], [7.228, 3.815, 12.434], [9.485, 1.565, 16.374]]}, "structure_after_r2SCAN": {"cell_angstrom": [10.5, 10.5, 29.0], "elements": "O O O O O Si O Si O O O O Si O Si O Si O Si O O O O Si O Si Si Si O Si O O O Si O Si Si O Si Si O O Si O O Si O Si O O O O O O O Si Si O O O O Si O O O O O O Si O O Si O O O O Hf O Hf Hf Hf Hf O O O O O O O Hf O O O O O O Hf O Hf Hf O O O O O O Hf O O O O Hf O Hf O O O Hf O Hf O O O O Hf O O O O O Hf Hf Hf O O Hf Hf O O Hf O Hf Hf Hf Ca O O O O Ba Ca Ba O O Ca Ca Ba O Ba O", "tags": "1110100010101001100111111110100100011111110100100011001110100000010000101121112222212122212111212212111121221121212122222211221222121111121121121111111111111111", "positions_angstrom": [[3.797, 1.951, 9.845], [2.22, 7.848, 9.852], [5.952, 6.188, 11.822], [7.817, 4.798, 7.893], [10.487, 4.211, 11.988], [1.522, 1.25, 6.143], [5.402, 3.393, 7.637], [4.64, 0.647, 6.274], [7.973, 1.755, 13.914], [2.52, 8.545, 5.323], [4.132, 4.459, 9.731], [1.077, 5.396, 6.623], [4.451, 0.579, 9.361], [9.558, 6.74, 7.855], [8.636, 4.002, 6.737], [9.67, 0.967, 9.384], [3.563, 8.544, 13.135], [3.071, 0.876, 6.029], [10.462, 2.067, 8.496], [4.552, 9.01, 11.932], [2.065, 8.628, 12.473], [7.505, 6.621, 9.665], [4.931, 2.964, 11.988], [9.97, 5.64, 11.358], [0.533, 1.531, 11.64], [1.285, 8.223, 11.13], [5.983, 9.652, 11.614], [1.106, 8.886, 6.04], [6.465, 7.431, 14.067], [4.436, 5.568, 5.642], [0.708, 10.421, 5.58], [0.658, 3.061, 9.593], [4.964, 9.688, 5.64], [10.241, 6.297, 6.435], [1.336, 2.779, 5.537], [8.136, 0.3, 13.244], [5.434, 6.386, 13.44], [8.983, 9.823, 14.161], [3.901, 3.234, 10.834], [10.07, 0.419, 10.883], [3.886, 6.967, 13.424], [9.626, 5.155, 9.865], [2.011, 4.146, 6.169], [0.262, 9.453, 10.789], [1.316, 8.785, 7.667], [4.153, 4.334, 8.121], [2.418, 3.44, 11.533], [5.995, 3.208, 6.112], [0.04, 7.7, 5.657], [4.352, 5.691, 7.262], [0.521, 6.828, 11.487], [6.535, -0.071, 12.93], [7.597, 3.036, 6.006], [9.241, 5.176, 5.768], [3.154, 10.111, 9.312], [0.905, 3.054, 11.18], [7.25, 6.946, 11.24], [9.753, 3.099, 7.478], [8.703, 0.427, 11.709], [5.626, 4.54, 5.247], [3.855, 8.33, 7.562], [4.02, 8.399, 5.932], [4.667, 7.1, 5.196], [5.421, 1.825, 5.508], [1.115, 1.322, 7.688], [5.675, 0.096, 10.318], [2.792, 3.655, 7.523], [5.012, 0.698, 7.858], [2.661, 8.774, 8.584], [3.067, 4.83, 5.128], [5.561, 4.948, 14.134], [8.626, 5.834, 8.823], [1.918, 1.193, 15.904], [4.939, 10.082, 17.867], [2.117, 1.88, 23.912], [3.812, 6.09, 18.469], [3.842, 9.598, 19.687], [5.585, 7.348, 16.807], [7.366, 8.278, 23.485], [2.115, 5.691, 22.39], [0.366, 8.279, 23.488], [0.367, 3.027, 23.487], [7.367, 6.804, 22.097], [9.159, -0.032, 20.203], [0.366, 9.529, 21.903], [2.484, 9.71, 18.063], [0.367, 1.556, 22.097], [5.617, 7.133, 23.911], [0.367, 4.279, 21.904], [5.7, 6.752, 18.702], [9.114, 9.572, 23.858], [5.405, 8.295, 19.926], [1.897, 5.175, 20.146], [2.348, 8.143, 19.984], [9.115, 1.88, 23.911], [5.832, 2.839, 19.589], [3.867, 8.277, 23.488], [7.365, 1.555, 22.097], [5.655, 1.464, 18.122], [5.616, 5.691, 22.389], [7.796, 2.903, 17.873], [9.04, 2.844, 20.084], [5.797, 5.406, 20.271], [7.642, 8.013, 18.75], [2.116, 7.131, 23.913], [1.845, 7.125, 16.695], [5.615, 0.442, 22.386], [9.116, 7.131, 23.912], [5.544, 0.33, 20.238], [0.02, 7.778, 18.999], [3.864, 4.277, 21.906], [0.679, 9.477, 19.756], [7.366, 9.528, 21.901], [1.874, 6.664, 18.63], [3.864, 9.527, 21.904], [8.424, 4.25, 15.074], [2.114, 9.572, 23.861], [2.115, 0.442, 22.388], [0.366, 6.806, 22.098], [9.116, 0.443, 22.386], [5.616, 1.882, 23.912], [5.615, 4.323, 23.863], [7.479, 0.337, 18.293], [9.084, 5.464, 20.168], [7.366, 3.027, 23.488], [3.866, 1.555, 22.098], [0.206, 5.291, 18.068], [3.866, 6.804, 22.101], [7.364, 4.278, 21.904], [2.113, 4.322, 23.864], [7.346, 4.053, 19.724], [9.116, 5.692, 22.388], [7.149, 9.583, 19.84], [8.564, 6.203, 11.991], [3.726, 2.203, 18.105], [7.918, 2.546, 15.861], [2.036, 1.197, 17.84], [9.116, 4.321, 23.86], [2.177, 0.38, 20.245], [9.222, 1.445, 18.574], [5.616, 9.573, 23.86], [0.17, 4.124, 19.797], [9.033, 6.62, 18.294], [3.866, 3.027, 23.488], [3.926, 4.041, 19.682], [7.116, 8.541, 11.262], [6.017, 1.775, 16.107], [0.154, 0.031, 18.088], [3.652, 9.492, 14.408], [7.112, 9.189, 16.045], [0.167, 10.276, 15.694], [4.042, 1.67, 14.438], [0.676, 2.543, 18.632], [8.95, 7.024, 16.376], [3.633, 8.46, 16.452], [6.988, 5.865, 15.756], [0.301, 5.608, 15.409], [7.268, 5.447, 18.126], [7.23, 3.742, 12.544], [9.358, 1.386, 16.424]]}, "run_times": ["melt and quench of 2 cells with the learned potential PET-MAD, 64 runs (160 atoms): 1,966 to 6,242 s each on 4 vCPUs (AMD EPYC, Intel Xeon).", "r²SCAN relaxation, 128 runs (160 atoms): 118 to 1,112 s each on 16 vCPUs (AMD EPYC, Intel Xeon).", "HSE06 single point, 4 runs (160 atoms): 519 to 1,405 s each on 16 vCPUs (AMD EPYC, Intel Xeon)."]}